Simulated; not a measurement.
{"formula": "RhGa", "space_group": "Pm-3m", "property": "relaxed structure and ground state", "method": {"name": "vdW-DF3-opt2", "program": "VASP 6.6.1", "in_general": "The crystal is relaxed with density functional theory in VASP, a plane-wave PAW code, using vdW-DF3-opt2, a nonlocal van der Waals functional, with spin. DFT starts from a learned potential's guess (PET-MAD or PET-OMat) where that lies near the starting structure, and from the starting structure too where the guess goes far. A few collinear magnetic orders are tried wherever a moment survives, and the relaxation keeps the starting symmetry unless such an order lowers it. All this is at 0 K, for perfectly ordered crystals, without zero-point energy, spin–orbit coupling or a Hubbard U. VASP gives the energies, forces and stresses, and our own optimiser moves the atoms and the cell, with the stress corrected for the finite cutoff."}, "values": {"volume_Å3_per_atom": 13.75, "density_g_per_cm3": 10.43, "formation_energy_eV_per_atom": -0.641, "band_gap_eV": 0.0, "magnetic_order": "none"}, "structure": {"cell": {"a": 3.018}, "sites": [["Rh", "1a", 0, 0, 0], ["Ga", "1b", 0.5, 0.5, 0.5]], "relaxed_in": "vdW-DF3-opt2", "starting_structure": "a measured one from the Crystallography Open Database", "before_relaxation": {"space_group": "Pm-3m", "cell": {"a": 3.003}, "sites": [["Rh", "1a", 0, 0, 0], ["Ga", "1b", 0.5, 0.5, 0.5]]}}, "measured": ["Measured at an unlisted temperature: a = 3.003 Å (Schulz et al., Journal of Phase Equilibria, 1991; COD 1540930). The relaxed volume is 1.5% larger."], "notes_on_the_results": {"notes": ["Relaxed RhGa: space group Pm-3m, 2 atoms in the primitive cell, 13.75 Å³ per atom, 10.43 g/cm³", "Neighbours: Rh has 8 Ga at 2.61 Å and 6 Rh at 3.02 Å. Ga has 8 Rh at 2.61 Å and 6 Ga at 3.02 Å.", "Formation energy: −0.641 eV per atom, from fcc Rh (space group Fm-3m) and α-Ga (space group Cmce).", "Magnetism: no moments. No lower state came from starting with parallel spins.", "Band gap (vdW-DF3-opt2): none, so it is a metal. The density of states at the Fermi level, averaged over about 0.1 eV, is 0.32 per eV per atom."]}, "run_times": {"this_calculation": ["VASP, vdW-DF3-opt2 single point, 3 runs (2 atoms, light settings): from 11 s (1,458 k-points) to 19 s (1,458 k-points, spin-polarised) on 16 vCPUs, summing to 43 s.", "The learned potential PET-OMat, finite-difference Hessian to precondition DFT's relaxation, 2 runs (2 atoms): 8 to 10 s each on 4 vCPUs (Intel Xeon).", "VASP, vdW-DF3-opt2 relaxation, 2 runs (2 atoms, 3 steps): 35 s (13×13×13 k-mesh) and 40 s (4,000 k-points) on 16 vCPUs.", "VASP, vdW-DF3-opt2 single point with band energies (2 atoms, 1,458 k-points, bands at 140 k-points): 22 s on 16 vCPUs (AMD EPYC).", "Together these used 39 vCPU-minutes."]}}